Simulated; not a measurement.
{"formula": "Sr6Ga2N", "space_group": "P2_1/c", "property": "altermagnetism and spin splitting", "method": {"name": "r²SCAN", "program": "dft", "known_error": "Its classing of a given order agreed with a second analysis for all 137 antiferromagnets in our tests, so it is as sure as the calculated order and structure."}, "caution": "The crystal's structure or ground state is in some doubt; see the notes after the results.", "structure": {"cell": {"a": 7.263, "b": 7.701, "c": 13.111, "beta": 123.34}, "sites": [["Sr", "4e", 0.1439, 0.0205, 0.231], ["Sr", "4e", 0.219, 0.7135, 0.0413], ["Sr", "4e", 0.3325, 0.1816, 0.0423], ["Ga", "4e", 0.2719, 0.0662, 0.7478], ["N", "2a", 0, 0, 0]], "relaxed_in": "r²SCAN", "starting_structure": "a calculated one from the Alexandria database"}, "values": {"is_altermagnet": false, "largest_spin_moment_within_a_sphere_μB": 0.29}, "ground_state": {"method": "r²SCAN", "program": "dft", "energy_above_hull_meV_per_atom": 14, "magnetic_order": "antiferromagnetic", "kind_of_order_is_decided_in_this_method": false}, "notes_on_the_results": {"notes": ["In the calculated order, spins are opposed in all of the Ga–Ga pairs at 5.06 Å and in 1/3 at 5.54 Å. The real crystal's pattern can be another.", "It isn't an altermagnet, since a translation takes one spin's atoms to the other's, which makes the two spins' bands the same at every k-point. None of the orders that were searched is one.", "The remaining notes are on the crystal's structure and ground state.", "The magnetic order is undecided, since the lowest states are too close to rank with confidence. DFT often gives a metal weak moments that the real one lacks, so this one's may not be real."]}}